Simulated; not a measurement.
{"reaction": "Mo(NtBu)2(Me-amd)2 → Mo(NtBu)2(Me-amd) + Me-amd", "what": "Loss of Me-amd from bis(tert-butylimido)bis(N,N'-dimethylacetamidinato)molybdenum as a radical, in the gas", "ligands": {"NtBu": "tert-butylimido", "Me-amd": "N,N'-dimethylacetamidinato"}, "about": "Each species is calculated as one uncharged molecule in vacuum, in its lowest form found, whatever its form in a real solid, liquid or vapour. Molecules are chosen to fill series, and some have never been made.", "series": ["Loss of X from Mo(NtBu)2X2 as a radical, in the gas"], "method": {"program": "The DFT code, in Gaussian basis sets, with all electrons and scalar relativity (X2C).", "structures": "Shapes, conformers and spins were searched with the learned potential OrbMol-v2. The lowest few of each spin were then relaxed in PBE0-D3(BJ), which also gave the harmonic vibrations. That used x2c-TZVPPall on C and H, and the energies' basis on other atoms.", "energies": "Single points on those structures, each with a search for lower electronic states, in x2c-TZVPPall (quadruple zeta from K on) with added diffuse functions, and with no counterpoise correction. Open shells are unrestricted, and so is a singlet where that lowers it. Each species has the spin that is lowest in ωB97M-V, which is the main method. ωB97M(2) is a double hybrid. Its second-order term can fail badly for a partly filled d shell, above all in the first row.", "thermal_terms": "An ideal gas at 1 bar, of rigid rotors with PBE0-D3(BJ)'s unscaled harmonic vibrations. The entropy of modes under about 100 cm⁻¹ is damped by Grimme's formula. Only one conformer counts, so entropies and free energies of floppy molecules are rough. All the methods share these terms, and the spin–orbit shift.", "charges_and_bond_orders": "Intrinsic charges and spin populations come from the DFT code's own form of intrinsic atomic orbitals, and bond orders are Wiberg–Mayer indices in similar orbitals.", "spin_orbit_coupling": "Its shift is that of self-consistent two-component PBE0, in a triple-zeta basis with spin–orbit core potentials on heavy atoms. A light degenerate radical has its first-order lowering instead, and a free F, Cl or Br atom has its hydride's shift plus that lowering (an atom's from the DFT code's built-in PBE atom)."}, "check_against_measurements": "This reaction counts as unchecked, as the check had too few cases like it. On 30 measured transition metals' bond enthalpies (nearly all to F, Cl or methyl, and none of them to Zr or Hf), ωB97M-V is off by a mean of 18 kJ/mol (4.8%), and passes the marks that were set beforehand.", "check_of_the_search": "Of 139 random reactions that were searched again, with 2.5 times the effort and other random starts, 0 of 263 species and 2 of 32 saddles came out over 4 kJ/mol lower. The largest fall in a barrier was 41 kJ/mol (13%). The reaction enthalpies moved by a mean of 0.1 kJ/mol (0.04%). That leaves out 1 whose repeat hadn't ended.", "products_less_reactants": {"enthalpy_at_298_K_kJ_per_mol": {"ωB97M-V": 276.1, "PBE0-D3(BJ)": 269.5, "r²SCAN-D4": 278.7, "ωB97M(2)": 306.8}, "agreement": "The 4 values agree on its sign. They span 37 kJ/mol, or 14% of ωB97M-V's.", "its_parts_kJ_per_mol": {"ωB97M-V electronic energy": 287.8, "spin–orbit shift": -0.1, "PBE0-D3(BJ) zero-point energy": -11.7, "heating to 298 K": 0.2}, "PBE0-D3(BJ)_entropy_at_298_K_J_per_mol_K": 220, "ωB97M-V_Gibbs_energy_at_1_bar_kJ_per_mol": {"298 K": 211, "500 K": 164, "700 K": 117}, "D3(BJ)_dispersion's_part_of_PBE0's_value_kJ_per_mol": 39.8}, "the_broken_bond_in_PBE0-D3(BJ)": {"ligand": "Me-amd", "binds": "by 2 of its 2 possible donor atoms", "distances_Å": {"Mo–N": [2.089, 2.424]}, "sum_of_those_bonds'_orders": 0.78, "ligand's_intrinsic_charge_e": -0.39, "ligand's_Bader_charge_e": -0.56, "electronic_energy_to_part_the_unrelaxed_fragments_kJ_per_mol": 378, "their_relaxation_afterwards_kJ_per_mol": {"the rest": -68, "the ligand": -29}}, "ceilings_on_the_rate": {"method": "A rough ceiling, as no path was searched: the equilibrium constant, times the rate at which the two products would rejoin if every collision of hard spheres 5 Å across did so, and at most kT/h. A barrier to rejoining, a change of spin or the need to line up makes the real rate lower, perhaps by powers of ten. It's the forward rate alone, in the high-pressure limit, so a small molecule at a reactor's pressure can be far slower, and a surface far faster. The rates aren't checked against measurements, and an error of 10 kJ/mol changes one 8-fold at 300 °C. The methods share their entropies, whose error can be tenfold too, and isn't in the spread.", "200 °C": {"log10_of_the_rate_per_s": {"ωB97M-V": -9.1, "PBE0-D3(BJ)": -8.4, "r²SCAN-D4": -9.4, "ωB97M(2)": -12.5}, "spread_across_methods_in_powers_of_ten": 4.1, "in_ωB97M-V": {"set_by": "the products' parting", "ΔH_kJ_per_mol": 274, "log10_of_the_prefactor_of_exp(−ΔH/RT)_per_s": 21.2}}, "300 °C": {"log10_of_the_rate_per_s": {"ωB97M-V": -3.8, "PBE0-D3(BJ)": -3.2, "r²SCAN-D4": -4.0, "ωB97M(2)": -6.6}, "spread_across_methods_in_powers_of_ten": 3.4, "in_ωB97M-V": {"set_by": "the products' parting", "ΔH_kJ_per_mol": 273, "log10_of_the_prefactor_of_exp(−ΔH/RT)_per_s": 21.2}}, "400 °C": {"log10_of_the_rate_per_s": {"ωB97M-V": 0.0, "PBE0-D3(BJ)": 0.5, "r²SCAN-D4": -0.2, "ωB97M(2)": -2.4}, "spread_across_methods_in_powers_of_ten": 2.9, "in_ωB97M-V": {"set_by": "the products' parting", "ΔH_kJ_per_mol": 272, "log10_of_the_prefactor_of_exp(−ΔH/RT)_per_s": 21.1}}}, "species": [{"species": "Mo(NtBu)2(Me-amd)2", "name": "bis(tert-butylimido)bis(N,N'-dimethylacetamidinato)molybdenum", "formula": "C16H36MoN6", "spin": "singlet", "starts_relaxed": {"by the learned potential": 48, "by DFT, until clearly higher": 1}, "in_PBE0-D3(BJ)": {"bonds_to_the_centre": [{"ligand": "NtBu", "count": 2, "distances_Å": {"Mo–N": 1.732}, "bond_order": 1.87, "relaxed_force_constant_N_per_m": 663, "ligand's_intrinsic_charge_e": -0.33}, {"ligand": "Me-amd", "count": 1, "binds": "by 2 of its 2 possible donor atoms", "distances_Å": {"Mo–N": [2.089, 2.424]}, "sum_of_those_bonds'_orders": 0.78, "ligand's_intrinsic_charge_e": -0.39}, {"ligand": "Me-amd", "count": 1, "binds": "by 2 of its 2 possible donor atoms", "distances_Å": {"Mo–N": [2.105, 2.259]}, "sum_of_those_bonds'_orders": 0.86, "ligand's_intrinsic_charge_e": -0.33}], "angles_degrees": {"N–Mo–N": [58, 59, 76, 88, 89, 93, 97, 98, 105, 107, 142, 151, 154]}, "centre's_charge_e": {"intrinsic": 1.42, "Bader": 2.39}, "dipole_moment_D": 1.95, "highest_filled_level_eV": -5.4, "orbital_gap_eV": 5.0, "zero_point_energy_kJ_per_mol": 1352.9, "entropy_at_298_K_J_per_mol_K": 832, "strongest_harmonic_infrared_bands_[cm⁻¹,km/mol]": [[1260, 177], [1272, 481], [1671, 468], [2983, 353], [3128, 191]], "atoms_Å": "Mo 0.000 0.000 0.000; C 1.409 0.314 3.662; C 0.937 1.380 2.671; C 2.111 2.279 2.280; C -0.181 2.215 3.297; N 0.446 0.709 1.516; H 2.189 -0.299 3.207; H 0.581 -0.339 3.942; H 1.810 0.781 4.564; H 1.791 3.030 1.556; H 2.518 2.792 3.155; H 2.900 1.682 1.821; H -1.017 1.577 3.588; H -0.550 2.955 2.584; H 0.181 2.740 4.183; C -3.472 0.635 1.143; C -2.814 -0.736 0.980; C -2.423 -1.291 2.349; C -3.772 -1.696 0.276; N -1.635 -0.570 0.180; H -2.790 1.319 1.649; H -3.717 1.053 0.165; H -4.392 0.554 1.728; H -1.956 -2.272 2.243; H -1.707 -0.626 2.831; H -3.303 -1.393 2.988; H -4.038 -1.309 -0.708; H -4.686 -1.833 0.858; H -3.299 -2.671 0.140; C 3.579 0.364 -0.933; N 2.348 -0.254 -0.547; C 2.206 -1.530 -0.369; C 3.270 -2.570 -0.533; N 0.953 -1.859 -0.019; C 0.531 -3.209 0.209; H 3.867 0.130 -1.966; H 3.462 1.447 -0.872; H 4.424 0.095 -0.286; H 3.353 -3.179 0.370; H 3.014 -3.246 -1.352; H 4.237 -2.121 -0.747; H 0.895 -3.607 1.167; H 0.859 -3.894 -0.582; H -0.557 -3.236 0.234; C 0.307 -0.927 -3.327; N 0.036 -0.027 -2.258; C -0.092 1.266 -2.324; C -0.145 2.108 -3.556; N -0.169 1.789 -1.097; C -0.501 3.153 -0.825; H -0.378 -1.778 -3.282; H 0.210 -0.472 -4.317; H 1.325 -1.327 -3.245; H -1.073 2.682 -3.578; H -0.086 1.510 -4.461; H 0.680 2.823 -3.558; H 0.013 3.850 -1.498; H -0.200 3.399 0.192; H -1.579 3.348 -0.901"}}, {"species": "Mo(NtBu)2(Me-amd)", "name": "bis(tert-butylimido)(N,N'-dimethylacetamidinato)molybdenum", "formula": "C12H27MoN4", "spin": "doublet", "⟨S²⟩_in_ωB97M-V": 0.758, "starts_relaxed": {"by the learned potential": 40, "by DFT, until clearly higher": 2}, "in_PBE0-D3(BJ)": {"bonds_to_the_centre": [{"ligand": "NtBu", "count": 2, "distances_Å": {"Mo–N": 1.741}, "bond_order": 1.83, "relaxed_force_constant_N_per_m": 650, "ligand's_intrinsic_charge_e": -0.45}, {"ligand": "Me-amd", "count": 1, "binds": "by 2 of its 2 possible donor atoms", "distances_Å": {"Mo–N": [2.136, 2.137]}, "sum_of_those_bonds'_orders": 0.94, "ligand's_intrinsic_charge_e": -0.32}], "angles_degrees": {"N–Mo–N": [62, 116, 118, 119]}, "centre's_charge_e": {"intrinsic": 1.23, "Bader": 2.03}, "centre's_intrinsic_spin_population": 1.05, "dipole_moment_D": 3.35, "highest_filled_level_eV": -5.05, "orbital_gap_eV": 3.72, "zero_point_energy_kJ_per_mol": 1007.1, "entropy_at_298_K_J_per_mol_K": 691, "strongest_harmonic_infrared_bands_[cm⁻¹,km/mol]": [[1271, 674], [1595, 313], [3003, 199], [3046, 191], [3127, 180]], "atoms_Å": "Mo 0.000 0.000 0.000; C -0.655 3.699 -0.744; C 0.020 3.108 0.493; C 1.383 3.767 0.709; C -0.862 3.319 1.722; N 0.217 1.703 0.292; H -0.810 4.773 -0.624; H -0.037 3.531 -1.627; H -1.622 3.221 -0.909; H 1.876 3.336 1.581; H 1.273 4.843 0.865; H 2.023 3.604 -0.160; H -1.831 2.842 1.576; H -0.393 2.878 2.603; H -1.018 4.385 1.907; C -3.434 -0.603 -1.805; C -3.077 -0.576 -0.320; C -3.577 -1.849 0.362; C -3.699 0.651 0.344; N -1.650 -0.524 -0.200; H -4.517 -0.658 -1.940; H -2.977 -1.468 -2.288; H -3.065 0.299 -2.296; H -4.664 -1.927 0.287; H -3.301 -1.844 1.418; H -3.130 -2.728 -0.105; H -3.336 1.561 -0.136; H -3.424 0.689 1.399; H -4.788 0.626 0.267; C 1.783 -1.245 -2.574; N 1.446 -1.018 -1.198; C 1.844 -1.783 -0.195; C 2.738 -2.971 -0.320; N 1.322 -1.382 0.953; C 1.507 -2.082 2.190; H 1.347 -0.449 -3.175; H 2.865 -1.227 -2.743; H 1.391 -2.196 -2.954; H 3.573 -2.887 0.378; H 3.127 -3.081 -1.329; H 2.186 -3.876 -0.056; H 2.567 -2.193 2.445; H 1.036 -1.515 2.991; H 1.055 -3.081 2.181"}}, {"species": "Me-amd", "name": "the neutral radical of the N,N'-dimethylacetamidinato ligand", "formula": "C4H9N2", "smiles": "C[N]C(C)=NC", "spin": "doublet", "⟨S²⟩_in_ωB97M-V": 0.786}], "run_times": ["search over shapes, conformers and spins, with the learned potential OrbMol-v2, 3 runs (15 to 59 atoms): 58 to 1,578 s each on 4 vCPUs (AMD EPYC).", "PBE0-D3(BJ) relaxations and vibrations, in the DFT code (59 atoms): 1,294 s on 32 vCPUs (AMD EPYC).", "single points in four functionals, with PBE0's charges and bond orders, in the DFT code (59 atoms): 511 s on 32 vCPUs (AMD EPYC).", "PBE0-D3(BJ) relaxations and vibrations, in the DFT code (44 atoms): 6,401 s on 16 vCPUs (AMD EPYC).", "single points in four functionals, with PBE0's charges and bond orders, in the DFT code (44 atoms): 490 s on 16 vCPUs (AMD EPYC).", "PBE0-D3(BJ) relaxations and vibrations, in the DFT code (15 atoms): 69 s on 4 vCPUs (AMD EPYC).", "single points in four functionals, with PBE0's charges and bond orders, in the DFT code (15 atoms): 68 s on 4 vCPUs (AMD EPYC).", "PBE0 single points without and with spin–orbit coupling, in the DFT code (59 atoms): 55 s on 32 vCPUs (AMD EPYC).", "PBE0 single points without and with spin–orbit coupling, in the DFT code (44 atoms): 204 s on 16 vCPUs (AMD EPYC).", "PBE0 single points without and with spin–orbit coupling, in the DFT code (15 atoms): 29 s on 4 vCPUs (AMD EPYC).", "PBE0-D3(BJ) single points of the two unrelaxed fragments, in the DFT code (44 atoms): 33 s on 16 vCPUs (AMD EPYC)."]}